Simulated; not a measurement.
{"formula": "TiPt5Ga", "space_group": "P4/mmm", "property": "surface energy and work function", "of": {"face": "(0 0 1)", "terminations": ["Ga, with 2 Pt at 1.61 Å beneath it as cut", "2 Pt, with TiPt at 1.93 Å beneath it as cut"]}, "method": {"name": "r²SCAN on a slab", "program": "dft", "known_error": "In our r²SCAN tests, work functions were 0.2 eV too low on average and up to 0.7 (37 faces of 16 crystals), and five elements' mean surface energies within 21% of measurement; compounds' are untested."}, "notes": ["The surface stress is rough: in our test on one face of a metal, it went from 0.8 to 1.9 N/m with the mesh and the thickness.", "The cut breaks 25.8 Pt–Ga (2.55 Å) and 12.9 Pt–Pt (3.23 Å) bonds per nm², for the two new faces together.", "The slab's two sides differ, so its energy and stress are their means, and any pair of numbers is in the order of the terminations.", "The slab is bare and stoichiometric. A learned potential (PET-OMat) chose its cut and starting positions, from which r²SCAN relaxed it, with its middle held. A reconstruction may have been missed, and no other thickness was tried.", "The values leave out spin–orbit coupling."], "values": {"mean_surface_energy_J_per_m2": 1.75, "work_function_eV": [4.08, 5.02], "mean_tensile_surface_stress_averaged_over_directions_N_per_m": 0.6, "outer_atoms_move_out_from_slab_middle_A": [{"Ga": -0.1}, {"Pt": -0.09}]}, "structure": {"cell": {"a": 3.937, "c": 7.083}, "sites": [["Ti", "1a", 0, 0, 0], ["Pt", "1c", 0.5, 0.5, 0], ["Pt", "4i", 0, 0.5, 0.2721], ["Ga", "1d", 0.5, 0.5, 0.5]], "relaxed_in": "r²SCAN", "starting_structure": "a calculated one from the Alexandria database", "slab": {"atoms": 14, "thickness_A": 14.2, "surface_cell": {"a": 3.94, "b": 3.94, "gamma": 90.0}}}, "ground_state": {"method": "r²SCAN", "program": "dft", "energy_above_hull_meV_per_atom": 0, "magnetic_order": "none"}, "notes_on_the_results": {"notes": ["Another cut of this face gives 1.79 J/m²."]}, "run_times": {"this_property": ["The learned potential PET-OMat, first guess at the structure, which DFT may not use (7 atoms): 24 s on 4 vCPUs (AMD EPYC).", "The learned potential PET-OMat, screening and relaxations of candidate slabs, 3 runs (at most 112 atoms): from 32 s (1 face) to 3.8 min (13 faces) on 16 vCPUs, summing to 4.9 min.", "r²SCAN relaxation in a fixed cell, 6 runs (cell with vacuum): from 17 s (14 atoms, 100 k-points, 5 steps) to 2.2 min (56 atoms, 25 k-points, 5 steps) on 16 vCPUs, summing to 5.8 min.", "r²SCAN single point, 4 runs: from 41 s (7 atoms, 1,960 k-points) to 85 s (14 atoms, 196 k-points, cell with vacuum) on 4 vCPUs (Intel Xeon), summing to 4.4 min.", "r²SCAN single point, 8 runs: from 22 s (14 atoms, 952 k-points) to 74 s (14 atoms, 931 k-points) on 16 vCPUs, summing to 6.1 min.", "Together these used 4.8 vCPU-hours.", "These runs were for 6 cuts of its faces together."]}}